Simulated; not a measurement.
{"formula": "YAuGe", "space_group": "P6_3mc", "property": "Raman spectrum", "method": {"name": "harmonic modes at Γ, from force constants by perturbation theory in r²SCAN", "program": "The DFT code, with our own scripts for the modes and their symmetries", "known_error": "In our tests on 8 metals, half of 23 measured Raman lines were met within 2.1%, but three were 13 to 15% off."}, "notes": ["Only a few kinds of bond are examined in naming a mode's motion, so it may also stretch others.", "The lines' areas aren't calculated.", "The k-points can move a metal's low modes far: in our tests a denser mesh raised one by half in one metal, and made a large imaginary one real in another.", "The values leave out spin–orbit coupling."], "caution": "Some of these results are doubtful; see the notes after them.", "structure": {"cell": {"a": 4.422, "c": 7.414}, "sites": [["Y", "2a", 0, 0, 0], ["Au", "2b", "1/3", "2/3", 0.2163], ["Ge", "2b", "1/3", "2/3", 0.7914]], "relaxed_in": "r²SCAN", "starting_structure": "a measured one from the Crystallography Open Database"}, "values": {"lines_allowed_by_symmetry": 7, "strongest_line_cm-1": null, "strongest_line_percent_of_area": null, "strongest_line_efficiency_1e-9_per_cm_per_sr": null, "total_efficiency_1e-9_per_cm_per_sr": null, "lines": [{"frequency_cm-1": 74, "symmetry": "E2", "kinetic_energy_and_motion": "Au 86%"}, {"frequency_cm-1": 81, "symmetry": "A1", "kinetic_energy_and_motion": "Au 45%, Ge 28%, Y 27%"}, {"frequency_cm-1": 119, "symmetry": "E2", "kinetic_energy_and_motion": "Y 86%"}, {"frequency_cm-1": 132, "symmetry": "E1", "kinetic_energy_and_motion": "Y 59%, Au 38%"}, {"frequency_cm-1": 137, "symmetry": "A1", "kinetic_energy_and_motion": "Ge 52%, Y 48%"}, {"frequency_cm-1": 195, "symmetry": "E2", "kinetic_energy_and_motion": "Ge 75%; stretches Au–Ge"}, {"frequency_cm-1": 197, "symmetry": "E1", "kinetic_energy_and_motion": "Ge 77%, Y 16%; stretches Au–Ge"}], "optical_modes_by_where_symmetry_allows_them": {"Raman": "3E2", "Raman and infrared": "2A1 + 2E1", "neither Raman nor infrared": "3B1"}}, "ground_state": {"method": "r²SCAN", "program": "dft", "energy_above_hull_meV_per_atom": 0, "magnetic_order": "none"}, "notes_on_the_results": {"notes": ["In r²SCAN the crystal has no gap, so any laser would be in resonance.", "A separate calculation of its harmonic spectrum, by frozen waves, found no imaginary mode at its own wavevectors.", "The remaining notes are on the crystal's structure and ground state.", "Learned potentials relaxed some other structures of this formula and put them higher, and DFT didn't calculate them, so one may still be lower.", "Spin–orbit coupling takes the ground state's density of states at the Fermi level from 0.13 to 0.10 per eV per atom."]}, "run_times": {"this_property": ["r²SCAN DFPT Γ-point phonons with their ground state (6 atoms, 847 k-points): 3.3 min on 16 vCPUs (AMD EPYC)."]}}